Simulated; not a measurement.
{"material": "amorphous Ge₃₂Te₅₀S₁₈", "family": "infrared chalcogenide glasses", "design": {"base": "Te", "second": "S", "second_percent": 18, "third": "Ge", "third_percent": 32, "fourth": null, "fourth_percent": 0}, "nominal_atomic_percent": {"Ge": 32.0, "S": 18.0, "Te": 50.0}, "method": "One cell of this glass, which learned potentials quenched from the melt and DFT then relaxed. One cell's values scatter about the glass's. The melts were cooled under a load, which was chosen to bring six trial glasses near their measured densities. So fast a quench leaves more disorder than a real glass has, and the composition may really crystallise or unmix. VASP then calculated the cells in r²SCAN+rVV10 at one k-point, without spin. A cell counts as relaxed if no force is over 0.15 eV/Å. A learned potential proposes how the ions follow a strain or a field, and directions in which it slides are pinned. That can leave one cell's modulus a fifth too high. The moduli are Voigt's averages, an upper bound. Neighbours are counted within 0.4 Å of the sum of their covalent radii but not across four-membered rings, and their means are over the atoms. The mean bond length averages each kind of bond's median. The formation energy is from the elements' crystals and molecules, whose runs had their own cutoff and k-meshes, with no correction. The electrons' responses are plain r²SCAN's. The spectrum is of independent electrons on a finer mesh, with the empty bands raised by HSE06's shift. Tauc's line is fitted where α is 100,000 to 400,000 per cm. The index is at 1550 nm, from that spectrum alone. The index leaves out the defects' absorption, below the Tauc gap or under 0.25 eV in r²SCAN. A nearly gapless cell's index can be a fifth from the others'.", "check_against_measurements": {"summary": "Against measurements on chalcogenide films and glasses, this method's mean error, and its root-mean-square error in a change, were: density 3% low and 4% (32 cases, and 1 with no value); Young's modulus 14% low and 20% (32 cases); index 7% high and 11% (18 cases); dielectric constant κ 4% high and 24% (8 cases, and 2 with no value); Tauc gap 22% low and 29% (27 cases). Over amorphous materials of all sorts, they were 1% high and 2% for 50 bond lengths, and 1% high and 13% for 53 coordination numbers. Between like materials the Tauc gap did no better than predicting no change. There were too few cases to judge dielectric constant κ. No formation energy or thermal conductivity was compared.", "properties": {"density": {"bar": "met", "least_change_taken_as_resolved": "10%"}, "Young's modulus": {"bar": "missed, with an error in a change of 20%, against a bar of 13% and 44% for predicting no change", "least_change_taken_as_resolved": "22%"}, "refractive index": {"bar": "missed, with an error in a change of 11%, against a bar of 3.5% and 22% for predicting no change", "least_change_taken_as_resolved": "13%"}, "mean bond length": {"bar": "missed, with an error in a change of 2.7% among films, against a bar of 2% and 22% for predicting no change", "least_change_taken_as_resolved": "4%"}, "mean coordination number": {"bar": "missed, with an error in a change of 13% (15% among films), against a bar of 10% and 69% for predicting no change", "least_change_taken_as_resolved": "17%"}}, "failed": {"Tauc gap, between like materials": "an error in a change of 29%, against a bar of 9% and 24% for predicting no change"}}, "atoms_in_the_cell": {"Ge": 32, "S": 18, "Te": 50}, "density_g_per_cm3": 4.756, "youngs_modulus_gpa": 20.42, "mean_coordination": 2.62, "mean_bond_length_angstrom": 2.537, "formation_energy_ev_per_atom": -0.02, "refractive_index": 3.531, "tauc_gap_ev": 0.799, "bulk_modulus_gpa": 15.558, "shear_modulus_gpa": 7.969, "hse06_gap_between_levels_at_gamma_ev": 0.353, "failures": ["It gave no response to a field. Its gap in r²SCAN is under 0.25 eV, which is too narrow for a finite field."], "structure_from_the_learned_potential": {"cubic_cell_side_angstrom": 14.712, "positions_angstrom": {"Ge": [[12.754, 4.518, 0.682], [0.803, 13.969, 0.512], [8.561, 5.337, 4.605], [10.412, 8.058, 12.206], [8.063, 5.123, 10.549], [8.593, 11.031, 11.106], [7.685, 2.731, 11.063], [0.031, 1.867, 6.048], [8.048, 9.069, 13.575], [13.698, 3.1, 7.986], [2.964, 3.997, 5.042], [0.484, 10.044, 13.944], [1.948, 7.869, 4.352], [4.079, 3.091, 11.145], [10.051, 3.5, 1.957], [10.552, 0.045, 10.783], [12.736, 12.531, 12.713], [12.329, 11.139, 6.739], [7.413, 12.87, 2.591], [5.689, 1.388, 8.377], [7.471, 10.178, 0.989], [3.94, 14.661, 12.958], [0.732, 5.618, 10.873], [12.493, 14.391, 7.689], [7.635, 6.531, 7.912], [13.503, 6.259, 12.372], [5.324, 12.941, 10.21], [3.695, 9.065, 9.48], [10.404, 8.062, 5.966], [13.877, 7.908, 14.18], [0.535, 6.136, 7.131], [2.706, 1.291, 3.797]], "S": [[11.071, 12.684, 7.901], [9.298, 3.3, 4.067], [13.213, 5.219, 7.488], [0.018, 7.293, 5.333], [2.816, 1.284, 11.581], [10.856, 5.517, 1.462], [5.895, 13.951, 12.124], [7.674, 1.241, 9.425], [6.808, 10.432, 12.272], [10.455, 5.856, 5.68], [4.384, 14.331, 8.747], [2.254, 4.793, 7.121], [9.446, 5.541, 8.846], [4.643, 3.268, 8.979], [11.987, 6.952, 10.909], [12.728, 4.305, 13.141], [9.862, 9.335, 10.433], [5.915, 2.894, 12.445]], "Te": [[12.121, 8.758, 7.75], [6.59, 6.888, 13.71], [6.117, 4.193, 2.037], [0.18, 11.61, 7.086], [4.089, 8.227, 5.747], [11.375, 1.93, 8.378], [13.189, 14.665, 5.201], [11.257, 8.78, 3.647], [3.11, 11.565, 10.463], [11.118, 11.429, 4.384], [7.807, 0.64, 2.859], [6.629, 9.099, 3.25], [3.12, 10.881, 1.991], [3.234, 5.945, 3.183], [1.401, 13.674, 3.016], [14.609, 6.22, 1.327], [6.548, 4.909, 6.186], [0.925, 7.752, 9.232], [14.54, 13.532, 9.088], [9.072, 5.773, 12.919], [6.687, 11.709, 4.838], [4.895, 13.936, 5.033], [13.214, 12.696, 0.582], [2.549, 8.621, 12.904], [7.514, 12.156, 9.041], [2.16, 12.773, 13.29], [13.948, 10.545, 11.575], [0.559, 3.232, 3.934], [13.111, 0.221, 11.748], [8.064, 8.834, 6.827], [7.713, 6.492, 2.321], [3.02, 5.324, 12.104], [10.035, 12.653, 12.669], [0.418, 3.114, 10.144], [5.741, 12.179, 0.716], [10.406, 0.16, 3.682], [0.348, 1.734, 14.481], [0.772, 9.671, 2.925], [11.416, 8.826, 14.471], [9.8, 2.098, 12.385], [6.113, 6.733, 9.991], [9.492, 11.742, 1.587], [3.732, 10.489, 7.248], [2.228, 0.599, 6.439], [3.92, 8.518, 0.601], [12.182, 2.067, 1.614], [8.002, 3.012, 0.333], [2.713, 2.875, 0.665], [6.375, 1.404, 5.839], [4.526, 0.801, 0.663]]}}, "structure_relaxed_by_dft": {"cubic_cell_side_angstrom": 14.798, "positions_angstrom": {"Ge": [[12.902, 4.573, 0.651], [0.78, 14.071, 0.509], [8.756, 5.301, 4.639], [10.387, 8.192, 12.351], [8.031, 5.207, 10.511], [8.621, 11.175, 11.248], [7.682, 2.824, 11.092], [14.773, 1.854, 6.152], [8.028, 9.055, 13.578], [13.813, 3.107, 8.117], [2.985, 3.986, 5.239], [0.498, 10.099, 13.837], [2.001, 7.894, 4.431], [4.088, 3.12, 11.167], [10.232, 3.439, 1.979], [10.545, 0.038, 10.932], [12.742, 12.567, 12.769], [12.368, 11.122, 6.999], [7.371, 12.722, 2.728], [5.756, 1.434, 8.42], [7.506, 10.089, 0.985], [3.993, 14.768, 13.019], [0.722, 5.703, 10.988], [12.559, 14.441, 7.83], [7.721, 6.699, 7.87], [13.542, 6.343, 12.454], [5.425, 13.096, 10.277], [3.766, 9.193, 9.485], [10.613, 8.03, 6.083], [13.947, 7.982, 14.273], [0.588, 6.216, 7.263], [2.478, 1.425, 3.733]], "S": [[11.134, 12.724, 8.105], [9.417, 3.237, 4.082], [13.363, 5.218, 7.54], [0.074, 7.398, 5.472], [2.881, 1.257, 11.587], [10.98, 5.499, 1.488], [5.976, 14.093, 12.212], [7.723, 1.274, 9.494], [6.791, 10.447, 12.289], [10.624, 5.814, 5.743], [4.488, 14.43, 8.74], [2.392, 4.995, 7.27], [9.455, 5.601, 8.833], [4.735, 3.327, 9.004], [11.913, 6.958, 11.062], [12.822, 4.353, 13.215], [9.967, 9.535, 10.559], [5.918, 2.959, 12.491]], "Te": [[12.284, 8.708, 7.954], [6.608, 6.862, 13.762], [6.226, 4.319, 2.097], [0.102, 11.775, 7.021], [4.144, 8.409, 5.772], [11.48, 1.911, 8.564], [13.112, 14.798, 5.285], [11.474, 8.839, 3.802], [3.259, 11.68, 10.562], [11.07, 11.381, 4.719], [7.864, 0.478, 2.825], [6.433, 8.671, 3.026], [3.185, 10.651, 1.863], [3.267, 5.917, 3.286], [1.207, 13.937, 3.073], [14.764, 6.259, 1.289], [6.637, 5.086, 6.107], [0.91, 7.829, 9.353], [14.712, 13.64, 9.096], [9.078, 5.8, 12.897], [6.501, 11.872, 5.048], [4.975, 14.185, 4.932], [13.314, 12.704, 0.544], [2.458, 8.63, 12.711], [7.636, 12.321, 9.154], [2.208, 12.881, 13.418], [13.879, 10.551, 11.575], [0.498, 3.423, 4.143], [13.149, 0.173, 11.779], [8.301, 8.995, 6.811], [8.022, 6.526, 2.309], [3.06, 5.37, 12.143], [10.035, 12.766, 12.897], [0.468, 3.169, 10.248], [5.838, 12.103, 0.693], [10.48, 14.745, 3.112], [0.293, 1.717, 14.414], [0.822, 9.701, 3.013], [11.474, 8.872, 14.605], [9.817, 2.203, 12.442], [6.114, 6.874, 9.908], [9.507, 11.619, 1.764], [3.629, 10.641, 7.306], [2.178, 0.552, 6.385], [3.79, 8.368, 0.361], [12.414, 2.084, 1.468], [8.089, 3.061, 0.401], [2.628, 2.897, 0.646], [6.424, 1.538, 5.887], [4.469, 0.863, 0.656]]}}, "run_times": ["melt and quench on a learned NEP in LAMMPS, and an anneal on PET-MAD-S 1.6, 6 runs (100 atoms): 973 to 1,329 s each on 4 vCPUs (AMD EPYC).", "r²SCAN+rVV10 relaxation in VASP, 6 runs (100 atoms): 901 to 2,391 s each on 16 vCPUs (AMD EPYC).", "a step, with no result, 4 runs: 119 to 194 s each on 16 vCPUs (AMD EPYC).", "r²SCAN+rVV10 elastic constants in VASP, 6 runs (100 atoms): 951 to 1,457 s each on 16 vCPUs (AMD EPYC, Intel Xeon).", "HSE06 levels in VASP, 4 runs (100 atoms): 160 to 216 s each on 16 vCPUs (AMD EPYC, Intel Xeon).", "r²SCAN optical spectrum in VASP, 4 runs (100 atoms): 453 to 979 s each on 16 vCPUs (AMD EPYC, Intel Xeon)."]}